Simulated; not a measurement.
{"formula": "Cs2Rb3InCl6", "space_group": "C2/m", "property": "effective masses", "method": {"name": "r²SCAN+rVV10 without spin–orbit coupling or phonons, as the bare bands' conductivity masses, averaged over each edge's carriers at 300 K", "program": "The DFT code and BoltzTraP2 26.3.1", "known_error": "We have no test on bands as narrow as its holes', whose masses depend strongly on the functional, and whose real carriers often hop as small polarons, while in our tests the electrons' masses of 12 semiconductors were 8% off HSE06's."}, "notes": ["A carrier's mass is the harmonic mean over directions.", "The distance to the next band is the least at one k-point, among the states within 0.1 eV of the edge.", "A density-of-states mass gives the effective density of states at 300 K, and can lie under the conductivity mass where a band isn't parabolic.", "Coordinates of k are in the reciprocal axes of the conventional cell.", "The remaining notes are on the crystal's structure and ground state.", "The gap of a halide in r²SCAN+rVV10 is typically 25 to 35% too narrow, by our tests."], "values": {"electron_mass_mₑ": 0.87, "electron_masses_by_direction_mₑ": {"along b": 0.52, "along c": 0.78, "normal to the bc plane": 4.2}, "electron_density_of_states_mass_mₑ": 1.0, "effective_density_of_conduction_states_at_300_K_per_cm3": 2.6e+19, "conduction_bottom_at": "zone-boundary point k = (0, 0, 0.5)", "distance_to_the_next_conduction_band_eV": 0.48, "hole_mass_mₑ": 9.6, "hole_masses_by_direction_mₑ": {"along b": 5.5, "at 8° from c": 10, "at 8° from the normal to the bc plane": 30}, "hole_density_of_states_mass_mₑ": 8.6, "effective_density_of_valence_states_at_300_K_per_cm3": 6.4e+20, "valence_top_at": "zone-boundary point k = (0.5, 0.5, −0.5)", "distance_to_the_next_valence_band_eV": 1.31}, "structure": {"cell": {"a": 20.498, "b": 4.683, "c": 9.421, "beta": 103.94}, "sites": [["Cs", "4i", 0.3353, 0, 0.1702], ["Rb", "2a", 0, 0, 0], ["Rb", "4i", 0.3325, 0, 0.6643], ["In", "2c", 0, 0, 0.5], ["Cl", "4i", 0.1629, 0, 0.0936], ["Cl", "4i", 0.1635, 0, 0.5692], ["Cl", "4i", 0.495, 0, 0.7416]], "relaxed_in": "r²SCAN+rVV10", "starting_structure": "a calculated one from the Alexandria database"}, "ground_state": {"method": "r²SCAN+rVV10", "program": "dft", "energy_above_hull_meV_per_atom": 58, "magnetic_order": "none"}, "run_times": {"this_property": ["r²SCAN+rVV10 single point with band energies, 5 runs (12 atoms, 24 k-points): from 8 s (bands at 40 k-points) to 25 s (bands at 254 k-points) on 16 vCPUs (Intel Xeon), summing to 88 s.", "r²SCAN+rVV10 single point with band energies (12 atoms, 24 k-points, bands at 1 k-point): 5 s on 4 vCPUs (AMD EPYC).", "BoltzTraP2, band interpolation and Boltzmann transport (12 atoms, 2 bands, 444 irreducible k-points): 3 s on 4 vCPUs (Intel Xeon).", "Together these used 24 vCPU-minutes."]}}